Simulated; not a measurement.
{"formula": "Ca2YZn", "space_group": "P4mm", "property": "magnetic ground state among collinear orders", "method": {"name": "r²SCAN", "program": "dft", "known_error": "On metals with no moment on V to Ni or in an f shell in our tests, it told rightly whether a magnet has a net moment or is an antiferromagnet in 4 of 7, gave moments to 7 of 18 that have no magnetic order, and made weak magnets' moments several times too large. Its competing phases and elements may have used any of our builds. Put on one zero, their energies agreed within 0.13 meV per atom in nine of ten, but about one magnetic run in fifty ended in another state."}, "notes": ["The moments are spins alone, and a site's is that within a sphere whose radius is about 0.4 of its atom's shortest bond.", "A label such as Ca1 counts that element's sites, in the structure's order."], "caution": "Some of these results are doubtful; see the notes after them.", "values": {"magnetic_order": "ferromagnetic", "kind_of_order_is_decided_in_this_method": true, "net_moment_μB_per_formula_unit": 0.87, "magnetisation_T": 0.08, "site_moments_μB": {"Ca1": 0.03, "Ca2": 0.08, "Y": 0.23}, "spin_polarisation_at_fermi_level_percent": -7, "list_of_orders": [{"order": "parallel spins", "energy_meV_per_magnetic_atom": 0}, {"order": "no moments", "energy_meV_per_magnetic_atom": 13.1}]}, "structure": {"cell": {"a": 3.658, "c": 9.47}, "sites": [["Ca", "1a", 0, 0, 0], ["Ca", "1b", 0.5, 0.5, 0.3329], ["Y", "1a", 0, 0, 0.6337], ["Zn", "1b", 0.5, 0.5, 0.799]], "relaxed_in": "r²SCAN", "starting_structure": "a calculated one from the Alexandria database"}, "ground_state": {"method": "r²SCAN", "program": "dft", "energy_above_hull_meV_per_atom": 60}, "notes_on_the_results": {"notes": ["By their coarse meshes of k-points, the list's energies can be several meV off.", "The polarisation is averaged over about 0.1 eV, and is negative since it favours the minority spin.", "DFT often gives a metal weak moments that the real one lacks, so this one's may not be real.", "This is the lowest state found from nine collinear starts. The list's distances and energies, per Y, are from rougher runs with fewer k-points, on the structure relaxed from parallel spins. With the two compared states relaxed and with the full k-points, the best other state lies 15.2 meV per Y higher. Most of the moment lies outside the spheres of the atoms that count as magnetic, so these energies aren't couplings between those atoms' spins."]}}